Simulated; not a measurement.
{"formula": "Cs2Sn(NH2)6", "space_group": "P-3", "property": "point defect", "of": {"defect": "N vacancy"}, "method": {"name": "r²SCAN+rVV10 supercell at one k-point, searched from several starting structures in PBEsol, corrected for its size, and set against HSE06's band edges", "program": "VASP 6.6.1, with our DFT code for the band edges and the permittivity, and pydefect 0.10.1 for the correction", "known_error": "Seven anion vacancies' levels were 0.6 eV from measured ones on average; formation energies were 0.5 eV off for Schottky and Frenkel pairs, nearly all in halides, and a like calculation of neutral oxygen vacancies was 0.8 eV off."}, "notes": ["Charges from +3 to −1 were calculated, in a supercell of 126 atoms whose images lie 11.9 Å apart. There, at one mean-value k-point, away from Γ, VASP relaxed 13 defect structures with PBEsol, and then, with r²SCAN+rVV10, the best at each charge that the defect held. A relaxation stops, often at its first step in the second functional, once it is predicted to gain under 4 meV more in the first or 8 meV in the second, and that gain is counted. One that runs out of steps may have up to 50 meV left. The size correction (after Kumagai and Oba) uses a static permittivity of 5.7 to 6.5 by axis.", "The remaining notes are on the crystal's structure and ground state.", "The gap in r²SCAN+rVV10 is typically 20 to 30% too narrow, by our tests."], "caution": "Some of these results are doubtful; see the notes after them.", "structure": {"cell": {"a": 6.869, "c": 5.554}, "sites": [["Cs", "2d", "1/3", "2/3", 0.2402], ["Sn", "1a", 0, 0, 0], ["N", "6g", 0.1071, 0.3028, 0.7824], ["H", "6g", 0.0682, 0.2584, 0.6064], ["H", "6g", 0.1269, 0.7226, 0.7853]], "relaxed_in": "r²SCAN+rVV10", "starting_structure": "a calculated one from the Materials Project"}, "values": {"host_band_gap_eV": 4.25, "stable_charges": [1, 0, -1], "transition_levels": [{"charges": "+1/0", "above_valence_band_eV": 3.1, "below_conduction_band_eV": 1.15}, {"charges": "0/-1", "above_valence_band_eV": 3.34, "below_conduction_band_eV": 0.9}], "formation_energy_with_fermi_level_at_valence_band_top_eV": {"+1": -1.18, "0": 1.92, "-1": 5.27}, "formation_energy_with_fermi_level_in_mid_gap_eV": 0.95, "growth_for_these_energies": {"chemical_potentials_from_elements_at_0_K_eV": {"N": -0.36}, "in_equilibrium_with": ["solid Cs₄Sn₂₃ from the Materials Project", "solid NH₃ from the Materials Project", "solid Cs(NH₃)NH₂ from the Materials Project"]}, "unpaired_electrons": {"+1": 0, "0": 1, "-1": 0}, "capture_of_a_carrier": {"charge_before": 0, "captures": "hole", "zero_phonon_line_eV": 3.1, "relaxation_energy_eV": 1.39, "mean_phonon_energy_meV": 48, "huang_rhys_factor": 29.1, "classical_barrier_to_nonradiative_capture_eV": 0.53, "emission_peak_if_radiative_eV": 1.71, "emission_width_at_300_K_eV": 0.71}}, "ground_state": {"method": "r²SCAN+rVV10", "program": "our DFT code", "energy_above_hull_meV_per_atom": 0, "magnetic_order": "none"}, "notes_on_the_results": {"notes": ["Aligned by the mean electrostatic potential, HSE06's valence-band top lies 0.59 eV below r²SCAN+rVV10's, and its conduction-band bottom 0.28 eV above r²SCAN+rVV10's, whose gap is 3.38 eV with the supercell's settings. These values leave out spin–orbit coupling, which narrows the ground state's gap by 0.03 eV. Unless it is said below, a deep level stays put while those edges move, so its depth changes by that edge's shift.", "At a charge of +1, its 2 nearest H (at first 1.02 Å away) move by up to 0.5 Å inwards. At a charge of 0, with one unpaired electron and 55% of the atoms' spin on one Sn and one N, one H atom nearby moves 1.3 Å, into the empty site, and then has 1 H at 0.76 Å, while one other H atom moves 0.8 Å away from the site. At a charge of −1, one H atom nearby moves 1.4 Å, and then has 1 H at 0.77 Å, while one other H atom moves 1.1 Å.", "By these energies the crystal can't form from H₂ and N₂ at 1000 K and 1 bar (−0.71 eV for H and −1.03 eV for N), so the growth that needs the least of those gases is taken, whether or not it is the best.", "At a charge of 0 the defect can capture a hole from the valence-band top, which frees 3.10 eV. The atoms then move, by 6.7 amu^½ Å in mass-weighted distance, and give 1.39 eV to phonons, so the emission peaks at 1.71 eV. Of that relaxation, 0.26 eV is the correction for the cell's size, mostly for the ions' polarisation beyond it. The motion and its forces are only those within the cell. By the forces that set off that motion, the phonons' mean energy is 48 meV, and so the Huang–Rhys factor is 29. That makes the band 0.60 eV wide at half its height in the cold, and 0.71 eV at 300 K. The two states' parabolas cross 0.53 eV up, which is the classical barrier to capture without light. Any error in HSE06's gap passes into these energies. Stiff modes rule the phonons' mean energy, so the Huang–Rhys factor is a lower bound. The hole is taken from its band's edge, though by this method it first traps itself in this crystal, by 0.60 eV, which would lower the zero-phonon line by as much. In our tests in GaN, this method's emission peaks were 0.15 to 0.9 eV too low.", "With the Fermi level less than 1.18 eV above the valence-band top its energy is below zero, so it would form until it had pushed the Fermi level back.", "Only the nearest neighbours are listed, so longer bonds may be left out. HSE06 often makes so wide a gap too narrow, by a few tenths of an eV or, in the widest, by over 2 eV, so levels may lie further from one edge or both than is given, and one just inside the true gap may be missed. The edges' error also passes into the formation energies of charged states, and of those with a shallow or localised carrier."]}, "run_times": {"this_property": ["Our DFT code, r²SCAN single point (21 atoms, 4×4×4 k-mesh): 10 s on 4 vCPUs (AMD EPYC).", "Our DFT code, r²SCAN single point (21 atoms, 180 k-points): 7 s on 16 vCPUs (AMD EPYC).", "Our DFT code, r²SCAN single point with band energies (21 atoms, 4×4×4 k-mesh, bands at 62 k-points): 8 s on 16 vCPUs (AMD EPYC).", "Our DFT code, r²SCAN single point with band energies (21 atoms, 4×4×4 k-mesh, bands at 3 k-points): 8 s on 4 vCPUs (AMD EPYC).", "Our DFT code, HSE06 single point (21 atoms, 36 k-points): 24 s on 16 vCPUs (AMD EPYC).", "Our DFT code, r²SCAN single point with band energies (21 atoms, 96 k-points, bands at 4 k-points): 12 s on 4 vCPUs (Intel Xeon).", "Our DFT code, r²SCAN DFPT Γ-point phonons, permittivity and Born charges with their ground state (21 atoms, 4×4×4 k-mesh, further k-points of its own for the field's response): 22 s on 16 vCPUs (AMD EPYC).", "pydefect, finite-size charge corrections, 15 runs: 2 to 3 s each on 4 vCPUs, summing to 35 s.", "Its runs, timed or not, include those on the perfect crystal, and any on an element, but not those behind its hull of competing phases."]}}